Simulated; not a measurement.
{"formula": "CaY", "space_group": "R-3m", "property": "Bader charges", "method": {"name": "r²SCAN, with Bader's analysis of the density", "program": "our DFT code", "known_error": "In our tests on over 100 crystals, our DFT code's and VASP's mean charges of an element differed by 0.01 e in the median, and by about 0.3 e at most, in perchlorates, where our DFT code's match a calculation with all the electrons."}, "notes": ["A Bader charge is not an oxidation state: in a salt it's usually smaller, and in an alloy it also counts how the atoms share the space.", "Our own script averages the atoms' charges, and gives any maximum of the density on a bond between two like atoms of a non-metal or metalloid to those atoms.", "Electrons between the atoms, as in an electride, count as an atom's unless the density has a maximum there.", "The remaining notes are on the crystal's structure and ground state.", "r²SCAN can give a metal moments that are too large, or that the real one lacks, and can choose the wrong order."], "caution": "The crystal's structure or ground state is in some doubt; see the notes after the results.", "values": {"mean_charges_e": {"Ca": 0.8, "Y": -0.8}, "mean_basin_volumes_Å3": {"Ca": 25.5, "Y": 49.3}}, "structure": {"cell": {"a": 3.743, "c": 37.012}, "sites": [["Ca", "6c", 0, 0, 0.2116], ["Y", "6c", 0, 0, 0.3713]], "relaxed_in": "r²SCAN", "starting_structure": "a calculated one from the Alexandria database"}, "ground_state": {"method": "r²SCAN", "program": "our DFT code", "energy_above_hull_meV_per_atom": 45, "magnetic_order": "ferromagnetic", "kind_of_order_is_decided_in_this_method": false}, "notes_on_the_results": {"notes": ["The remaining notes are on the crystal's structure and ground state.", "The magnetic order is undecided, since the lowest states are too close to rank with confidence."]}, "run_times": {"this_property": ["Our DFT code, r²SCAN single point with Bader charges (4 atoms, 1,568 k-points, spin-polarised): 32 s on 16 vCPUs (AMD EPYC)."]}}